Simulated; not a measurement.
{"formula": "Ti3Nb", "space_group": "P6_3/mmc", "property": "magnetic ground state among collinear orders", "method": {"name": "r²SCAN", "program": "dft", "known_error": "On metals with no moment on V to Ni or in an f shell in our tests, it told rightly whether a magnet has a net moment or is an antiferromagnet in 4 of 7, gave moments to 7 of 18 that have no magnetic order, and made weak magnets' moments several times too large. Its competing phases and elements may have used any of our builds. Put on one zero, their energies agreed within 0.13 meV per atom in nine of ten, but about one magnetic run in fifty ended in another state."}, "caution": "Some of these results are doubtful; see the notes after them.", "values": {"magnetic_order": "none", "kind_of_order_is_decided_in_this_method": true, "net_moment_μB_per_formula_unit": 0.0}, "structure": {"cell": {"a": 5.835, "c": 4.76}, "sites": [["Ti", "6h", 0.8338, 0.6676, 0.25], ["Nb", "2c", "1/3", "2/3", 0.25]], "relaxed_in": "r²SCAN", "starting_structure": "a calculated one from the Open Quantum Materials Database"}, "ground_state": {"method": "r²SCAN", "program": "dft", "energy_above_hull_meV_per_atom": 94}, "notes_on_the_results": {"notes": ["Another structure of this formula, one from the Materials Project in space group Amm2, lies 26 meV per atom below the crystal.", "No lower state came from starting with parallel or opposed spins. The first, coarse run had moments, which died in the relaxation."]}}